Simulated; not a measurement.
{"formula": "CaCoAs2", "space_group": "P4/nmm", "property": "orbital make-up of the electronic states", "method": {"name": "r²SCAN, with Löwdin's projections of the states", "program": "our DFT code", "known_error": "In our tests on 61 crystals, our DFT code and VASP agreed within 0.05 eV on a centre and 1 point on a share nine times in ten, but another choice of orbitals often changes a share by 10 to 60% of itself, and typically moves a centre by 0.1 eV, or by 0.3 for an early metal's d and 0.7 for a metal's p."}, "notes": ["Our DFT code projects the states on free atoms' orbitals, made orthogonal by Löwdin's method, and our own script averages over energy, so counts and shares are approximate.", "A shell's centre is the mean energy of the middle 80% of its filled states, over all its element's atoms, and its marks are the means around their 10% and 90% points. Its count includes its share of the bonds, so a formally empty shell has one too.", "Energies are from the Fermi level, and states are counted down to −12 eV, or −17 for As 4s and As 4p. A shell may have gaps between its marks, so its centre is a mean and needn't be a level. Weight in a distant band can pull a mark far out, and the centre too.", "Densities of states are of both spins, and are converged to about 5%, except beside narrow peaks and in dips. Those at the Fermi level are averaged over about 0.1 eV, so beside a steep edge they take in its tail.", "The rest of the states lies in shells that aren't named, such as most elements' outer s, or in no orbital, as between the atoms. Most metals' empty p shells aren't projected on, so their neighbours' counts and shares take in part of that weight.", "The empty d shell of Ca is projected on for the shares, and not for the counts.", "The d shell of Ca is wide enough to take in part of the neighbours' states, so its weight at the Fermi level can be too high.", "The remaining notes are on the crystal's structure and ground state.", "r²SCAN puts the magnetic metals Cr, Fe and Co too low in energy beside many of their compounds, so one that has been made can seem unstable, most of all where that element is among its competing phases.", "r²SCAN can give a metal moments that are too large, or that the real one lacks, and can choose the wrong order."], "caution": "The crystal's structure or ground state is in some doubt; see the notes after the results.", "structure": {"origin_choice": 2, "cell": {"a": 3.905, "c": 9.971}, "sites": [["Ca", "2c", 0.25, 0.25, 0.2655], ["Co", "2a", 0.75, 0.25, 0], ["As", "2b", 0.75, 0.25, 0.5], ["As", "2c", 0.25, 0.25, 0.8736]], "relaxed_in": "r²SCAN", "starting_structure": "a calculated one from the Alexandria database"}, "values": {"filled_shells": {"Co 3d": {"electrons_per_atom": 8.0, "centre_eV": -2.23, "lower_mark_eV": -4.3, "upper_mark_eV": -0.8}, "As 4s": {"electrons_per_atom": 1.7, "centre_eV": -11.22, "lower_mark_eV": -12.8, "upper_mark_eV": -6.1}, "As 4p": {"electrons_per_atom": 3.9, "centre_eV": -3.43, "lower_mark_eV": -6.1, "upper_mark_eV": -1.0}}, "states_at_the_fermi_level_per_eV_per_atom": 0.45, "mean_states_per_eV_per_atom_in_ranges_from_the_fermi_level": {"−1.5 to 0 eV": 0.72, "−0.3 to 0 eV": 0.42, "0 to 0.3 eV": 0.48, "0 to 1.5 eV": 0.53}, "shares_at_the_fermi_level_percent": {"As 4p": 40, "Co 3d": 38, "Ca 3d": 15, "As 4s": 2, "the rest": 5}, "states_at_the_fermi_level_per_eV_per_atom_of_its_element": {"Ca 3d": 0.28, "Co 3d": 0.68, "As 4s": 0.018, "As 4p": 0.36}}, "ground_state": {"method": "r²SCAN", "program": "our DFT code", "energy_above_hull_meV_per_atom": 58, "magnetic_order": "antiferromagnetic"}, "notes_on_the_results": {"notes": ["Within 1.5 eV of the Fermi level the density of states, per eV and atom and averaged over about 0.1 eV, is highest (1.40) at −1.45 eV. It stays above half of that from −2.38 to −0.88 eV, which reaches beyond those 1.5 eV. Within 1.5 eV of the Fermi level it is lowest (0.24) at the upper end of that range.", "The remaining notes are on the crystal's structure and ground state.", "In its magnetic order, a distortion strains the crystal by up to 1.2%, which is averaged out in the structure that is given."]}, "run_times": {"this_property": ["Our DFT code, r²SCAN single point with density of states, 2 runs (16 atoms, 196 k-points, 1,008-point k-mesh for the density of states, spin-polarised): 1.8 to 2.0 min each on 16 vCPUs (AMD EPYC).", "Of these, the runs added for the analysis of the shells (methods run: r²SCAN) used 33 vCPU-minutes.", "Of these, the runs added for the analysis of the Fermi level (methods run: r²SCAN) used 29 vCPU-minutes.", "A calculation may also rest on runs that weren't added for it."]}}